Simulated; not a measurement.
{"formula": "TaW3", "space_group": "Fm-3m", "property": "surface energy and work function", "of": {"face": "(1 1 1)", "terminations": ["Ta, with W at 0.92 Å beneath it as cut", "W, with W at 0.92 Å and W at 1.84 Å beneath it as cut"]}, "method": {"name": "r²SCAN on a slab", "program": "dft", "known_error": "In our r²SCAN tests, work functions were 0.2 eV too low on average and up to 0.7 (37 faces of 16 crystals), and five elements' mean surface energies within 21% of measurement; compounds' are untested."}, "notes": ["The surface stress is rough: in our test on one face of a metal, it went from 0.8 to 1.9 N/m with the mesh and the thickness.", "The cut breaks 39.6 Ta–W (2.77 to 3.19 Å) and 28.3 W–W (2.77 to 3.19 Å) bonds per nm², for the two new faces together.", "The slab's two sides differ, so its energy and stress are their means, and any pair of numbers is in the order of the terminations.", "The slab is bare and stoichiometric. A learned potential (PET-OMat) chose its cut and starting positions, from which r²SCAN relaxed it, with its middle held. A reconstruction may have been missed, and no other thickness was tried.", "The values leave out spin–orbit coupling."], "structure": {"cell": {"a": 6.39}, "sites": [["Ta", "4a", 0, 0, 0], ["W", "4b", 0.5, 0.5, 0.5], ["W", "8c", 0.25, 0.25, 0.25]], "relaxed_in": "r²SCAN", "starting_structure": "an ordered model of a disordered alloy, made by putting other elements into a structure from the Materials Project or the Crystallography Open Database and relaxing it with the learned potential PET-OMat", "slab": {"atoms": 16, "thickness_A": 14.8, "surface_cell": {"a": 4.52, "b": 4.52, "gamma": 120.0}}}, "values": {"mean_surface_energy_J_per_m2": 3.81, "work_function_eV": [3.75, 4.29], "mean_tensile_surface_stress_averaged_over_directions_N_per_m": 2.7, "outer_atoms_move_out_from_slab_middle_A": [{"Ta": -0.18}, {"W": -0.26}]}, "ground_state": {"method": "r²SCAN", "program": "dft", "energy_above_hull_meV_per_atom": 6, "magnetic_order": "none"}, "notes_on_the_results": {"notes": ["Another cut of this face gives 3.84 J/m²."]}, "run_times": {"this_property": ["The learned potential PET-OMat, first guess at the structure, which DFT may not use (4 atoms): 10 s on 4 vCPUs (AMD EPYC).", "The learned potential PET-OMat, screening and relaxations of candidate slabs, 3 runs (at most 112 atoms): from 24 s (1 face) to 41 s (8 faces) on 16 vCPUs, summing to 92 s.", "r²SCAN relaxation in a fixed cell, 6 runs (cell with vacuum): from 15 s (16 atoms, 64 k-points, 6 steps) to 61 s (40 atoms, 36 k-points, 5 steps) on 16 vCPUs (AMD EPYC), summing to 3.6 min.", "r²SCAN single point, 5 runs (cell with vacuum): from 21 s (20 atoms, 144 k-points) to 49 s (40 atoms, 81 k-points) on 16 vCPUs (AMD EPYC), summing to 3.0 min.", "r²SCAN single point, 6 runs: from 25 s (4 atoms, 2,592 k-points) to 91 s (8 atoms, 1,512 k-points) on 4 vCPUs (AMD EPYC), summing to 4.8 min.", "Together these used 2.5 vCPU-hours.", "These runs were for 6 cuts of its faces together."]}}